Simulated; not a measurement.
{"formula": "CaMg3Zn4", "space_group": "Pmma", "property": "electric field gradients and quadrupole couplings", "method": {"name": "r²SCAN", "program": "dft", "known_error": "In our tests on 74 crystals, 83 quadrupole couplings of various elements lay typically 10% from the measured ones, and within 25% four times in five, though small ones can be far off."}, "notes": ["The gradients are for atoms at rest. Vzz is the tensor's principal value of largest size. A coupling is the size of eQVzz/h, for the isotope's tabulated quadrupole moment Q (Stone, IAEA, INDC(NDS)-0833, 2021). A site's number counts its element's sites in the structure's order."], "caution": "Some of these results are doubtful; see the notes after them.", "values": {"sites": {"Ca": {"Vzz_1e21_V_per_m2": 1.05, "asymmetry": 0.6, "isotope": "43Ca", "quadrupole_coupling_size_MHz": 1.04, "highest_NQR_line_MHz": 0.215}, "Mg1": {"Vzz_1e21_V_per_m2": -0.27, "asymmetry": 0.5, "isotope": "25Mg", "quadrupole_coupling_size_MHz": 1.29, "highest_NQR_line_MHz": 0.369}, "Mg2": {"Vzz_1e21_V_per_m2": 0.45, "asymmetry": 0.94, "isotope": "25Mg", "quadrupole_coupling_size_MHz": 2.17, "highest_NQR_line_MHz": 0.58}, "Mg3": {"Vzz_1e21_V_per_m2": -0.85, "asymmetry": 0.89, "isotope": "25Mg", "quadrupole_coupling_size_MHz": 4.11, "highest_NQR_line_MHz": 1.11}, "Zn1": {"Vzz_1e21_V_per_m2": -0.48, "asymmetry": 0.79, "Vzz_axis": "at 72° to its shortest bond (to Mg)", "isotope": "67Zn", "quadrupole_coupling_size_MHz": 1.41, "highest_NQR_line_MHz": 0.386}, "Zn2": {"Vzz_1e21_V_per_m2": 2.36, "asymmetry": 0.68, "Vzz_axis": "towards a neighbouring Mg", "isotope": "67Zn", "quadrupole_coupling_size_MHz": 6.97, "highest_NQR_line_MHz": 1.94}}}, "structure": {"cell": {"a": 9.289, "b": 6.658, "c": 5.037}, "sites": [["Ca", "2a", 0, 0, 0], ["Mg", "2b", 0, 0.5, 0], ["Mg", "2e", 0.25, 0, 0.4684], ["Mg", "2f", 0.25, 0.5, 0.3521], ["Zn", "4h", 0, 0.2864, 0.5], ["Zn", "4k", 0.25, 0.2944, 0.8488]], "relaxed_in": "r²SCAN", "starting_structure": "a calculated one from the Alexandria database"}, "ground_state": {"method": "r²SCAN", "program": "dft", "energy_above_hull_meV_per_atom": 89, "magnetic_order": "none"}, "notes_on_the_results": {"notes": ["At Zn1, a coarser mesh of k-points changes the gradient by 24%.", "At Zn2, a coarser mesh of k-points changes the gradient by 6%.", "At Ca, Mg1, Mg2 and Mg3, a coarser mesh of k-points may change the gradient by up to a quarter, or by 0.04 × 10²¹ V/m² where it is small.", "Where the asymmetry is near 1, Vzz's sign and axis say little."]}, "run_times": {"this_property": ["r²SCAN single point with electric field gradients, 2 runs (16 atoms): 10 s (280 k-points) and 24 s (630 k-points) on 16 vCPUs (Intel Xeon)."]}}